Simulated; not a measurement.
{"material": "amorphous SiO₂/largely crystalline HfO₂ with an oxide layer of Mo, at 3.6×10¹⁴ cations/cm²", "family": "thinner and thicker dipole layers between amorphous silica and largely crystalline hafnia", "design": {"dopant": "Mo", "codopant": null, "share": 50, "cations": 4}, "added_cations_1e14_per_cm2": {"Mo": 3.63}, "method": "Learned potentials made this structure. NEP89 quenched the two films, and PET-MAD relaxed them, and then, with every mass set to 25 u, melted the middle of the stack at 5000 K, held it at 3200 K for 4.5 ps, cooled it to 1400 K in 9 ps and then to 100 K, and relaxed it. r²SCAN at 500 eV (PAW, Γ point, dipole correction) then relaxed it for up to 12 steps, towards 0.12 eV/Å. Atoms tagged 0 stayed where the potentials put them, and those tagged 2 moved as one body. The undoped stacks' and crystalline oxides' values were calculated beforehand in the DFT code, with the same PAW files. A threshold shift is the vacuum step of a blank, which is the same stack with a layer of HfO₂, less this stack's. The blank's layer has as many cations as this one. What HSE06 adds to the blank is taken from a blank with eight. No cell was tested for whether bonds still join the silica to the hafnia.", "check_against_measurements": "At this dose the method failed its check. With La, Al and Y, mean shifts from the blank were 0.165 V off, where predicting no shift gives 0.166, though the three came out in the measured order. From the stack with no layer, which wasn't the check's zero, they were 0.05 V off. The measured values were interpolated or scaled from other doses, and the other elements and quantities are unchecked at this one. No measured shift was compared for Mo.", "limits": "There is no silicon channel, gate metal or fixed charge, and the layer was put at the interface by hand. The potentials have no explicit long-range electrostatics. PET-MAD's energies favour large dipoles more than r²SCAN's do, so it probably exaggerates differences between layers. The slab's free faces can set its gap. The melt's height is fixed by an assumed volume for each oxide, which the added thickness mostly repeats.", "note": "This is one small glass. Its step scatters from glass to glass by 0.6 to 1.2 V, depending on the layer, so only the mean of many is a prediction. A state's shares are as the DFT code divides it among the atoms, and another division would give other shares.", "zero_of_the_shifts": "The blank only adds HfO₂ to HfO₂, which should shift nothing, yet its vacuum step lies 0.21 ± 0.05 V from that of the stack with no layer, for an unknown cause. So the zero of these shifts is unsure by about that much, and those from the blank were mostly more negative than the measured ones. This layer's mean shift is negative from the blank and positive from the stack with no layer, so the calculation doesn't show which way it moves a threshold.", "r2SCAN": {"vacuum_step_hafnia_less_silica_eV": -1.875, "slab_gap_eV": 2.963, "highest_filled_state_shares": {"Si": 0.04, "O": 0.96, "Hf": 0.0, "Mo": 0.0}, "lowest_empty_state_shares": {"Si": 0.0, "O": 0.35, "Hf": 0.05, "Mo": 0.6}, "threshold_shift_V": 0.068, "largest_force_left_eV_per_angstrom": 0.078, "dopants": {"Mo": {"effective_coordination_number": 3.88, "oxygen_bond_angstrom": 1.78, "share_of_its_oxygens_on_Si": 0.12, "share_of_its_oxygens_on_Hf": 0.76}}, "Si_O_Si_bridges": 46, "oxygens_on_one_Si": 4, "O_O_bonds": 0}, "structure_from_the_learned_potentials": {"cell_angstrom": [10.5, 10.5, 29.0], "elements": "Si O O Si O O Si O O O O O O O O O O O Si Si O Si O O O O Si Si O O Si O O Si Si O Si O Si Si O O O O Si Si O O O O O O O Si Si O O O Si Si Si O O Si O O O Si O O O Si O Hf Hf O Hf O O O Hf O O Hf O O O O O O Hf Hf Hf O O O O Hf O Hf Hf O O Hf Hf O O Hf O Hf Hf O Hf O Hf O Hf O O O O O Hf O O Hf O O O Hf O O O O O O O O O O O Hf O Hf Mo O Mo O O O Mo O O O O O O O Mo O", "tags": "1101100101110010011011110110010001000101000001111001001000110110100010101112221221122122211212112222111212211222211211112211221211212112212211121111111111111111", "positions_angstrom": [[4.219, 9.849, 11.672], [3.426, 6.761, 9.948], [6.627, 9.704, 5.609], [9.567, 0.843, 11.208], [7.663, 6.436, 12.418], [6.718, 4.893, 7.803], [4.509, 2.993, 8.516], [5.885, 2.934, 9.375], [7.6, 8.615, 7.901], [2.717, 8.642, 18.196], [4.468, 5.656, 12.122], [7.122, 9.398, 10.607], [5.556, 5.339, 5.466], [1.045, 4.351, 6.126], [4.284, 9.824, 10.056], [8.348, 3.036, 8.466], [1.243, 9.675, 5.74], [7.561, 4.732, 10.361], [0.746, 6.164, 11.23], [0.204, 8.68, 6.516], [4.038, 8.288, 12.103], [7.062, 10.078, 12.103], [3.012, 0.26, 12.248], [0.59, 7.568, 10.385], [4.457, 6.346, 7.585], [8.155, 0.789, 11.982], [3.523, 6.855, 11.553], [7.862, 9.688, 6.686], [9.864, 2.401, 6.429], [0.871, 4.721, 10.442], [4.021, 10.445, 8.625], [7.293, 3.114, 6.018], [2.915, 6.08, 5.492], [0.736, 3.13, 10.079], [3.371, 5.82, 8.648], [4.822, 3.277, 6.936], [7.117, 3.914, 9.046], [9.636, 10.039, 10.183], [1.555, 5.878, 6.382], [7.519, 6.283, 10.802], [3.652, 4.265, 9.065], [3.831, 10.454, 5.505], [1.917, 5.953, 7.963], [3.85, 1.557, 8.715], [6.113, 4.17, 6.464], [1.735, 0.685, 11.384], [6.271, 7.077, 10.032], [10.06, 5.786, 12.236], [5.529, 0.09, 12.221], [1.891, 1.73, 6.358], [5.171, 9.845, 7.644], [1.898, 2.2, 10.779], [8.015, 0.734, 7.174], [0.844, 2.901, 6.863], [9.016, 6.248, 13.364], [9.223, 9.119, 6.008], [2.683, 10.059, 7.79], [0.941, 3.118, 8.476], [0.393, 9.061, 9.734], [7.367, 8.247, 9.49], [2.395, 0.167, 6.303], [2.064, 6.465, 12.132], [7.237, 9.257, 13.496], [8.362, 2.306, 6.995], [1.626, 10.022, 10.225], [4.749, 7.971, 5.586], [0.517, 7.113, 6.125], [4.431, 6.442, 5.971], [8.595, 7.25, 9.991], [0.293, 8.938, 8.123], [9.866, 2.308, 10.516], [5.069, 9.499, 6.045], [7.584, 7.721, 19.374], [6.904, 2.356, 19.54], [8.59, 10.26, 18.155], [3.642, 9.12, 21.715], [4.759, 7.371, 22.004], [6.124, 0.368, 23.476], [7.384, 0.25, 19.738], [3.64, 5.625, 21.715], [4.757, 0.37, 22.001], [7.555, 4.164, 19.582], [3.944, 1.362, 15.309], [7.423, 9.114, 23.105], [3.642, 2.122, 21.713], [0.194, 7.511, 19.877], [8.892, 5.617, 21.716], [6.168, 2.114, 21.518], [8.567, 0.364, 23.526], [9.666, 7.48, 14.174], [6.858, 9.206, 15.472], [2.174, 9.118, 23.108], [2.349, 4.389, 16.581], [3.318, 3.872, 23.528], [8.336, 4.0, 16.724], [4.913, 3.442, 19.88], [8.567, 3.863, 23.525], [4.757, 3.873, 22.001], [8.572, 7.366, 23.532], [7.419, 2.113, 23.102], [1.084, 9.279, 19.384], [9.704, 2.407, 14.778], [8.677, 5.09, 14.499], [2.171, 2.12, 23.104], [9.785, 7.91, 16.107], [0.875, 3.871, 23.477], [8.894, 9.114, 21.715], [0.274, 5.697, 19.057], [3.31, 6.309, 16.42], [10.011, 7.366, 22.007], [10.007, 3.865, 22.002], [0.922, 9.109, 21.524], [7.422, 5.615, 23.105], [10.148, 0.23, 19.823], [6.038, 9.137, 19.439], [3.323, 7.373, 23.534], [0.18, 2.137, 19.004], [5.04, 7.381, 19.878], [6.533, 0.828, 15.503], [4.667, 0.288, 19.859], [6.17, 9.112, 21.52], [6.13, 7.366, 23.478], [3.813, 1.976, 19.072], [0.554, 3.156, 17.193], [6.125, 3.869, 23.476], [2.171, 5.621, 23.107], [1.949, 1.107, 19.006], [0.918, 2.114, 21.52], [5.765, 5.924, 14.511], [7.035, 5.438, 16.003], [6.17, 5.616, 21.519], [10.362, 9.175, 17.833], [0.92, 5.614, 21.522], [10.253, 3.878, 19.847], [5.516, 3.304, 13.024], [3.318, 0.372, 23.526], [8.891, 2.113, 21.712], [5.778, 3.636, 15.581], [0.88, 7.365, 23.483], [0.876, 0.37, 23.477], [1.509, 8.304, 15.722], [6.611, 6.013, 19.466], [4.534, 8.776, 15.823], [10.008, 0.365, 22.002], [3.064, 8.042, 16.508], [0.792, 4.773, 15.257], [9.837, 3.776, 15.729], [3.327, 4.262, 14.628], [8.719, 9.705, 16.086], [7.686, 7.374, 15.958], [5.31, 1.975, 16.074], [6.044, 5.717, 17.638], [3.481, 2.93, 17.312], [6.657, 9.555, 17.57], [5.661, 1.799, 17.961], [9.968, 6.33, 17.352], [1.976, 5.229, 18.358], [0.342, 0.634, 12.216], [4.766, 4.667, 13.663], [8.826, 1.735, 18.204]]}, "structure_after_r2SCAN": {"cell_angstrom": [10.5, 10.5, 29.0], "elements": "Si O O Si O O Si O O O O O O O O O O O Si Si O Si O O O O Si Si O O Si O O Si Si O Si O Si Si O O O O Si Si O O O O O O O Si Si O O O Si Si Si O O Si O O O Si O O O Si O Hf Hf O Hf O O O Hf O O Hf O O O O O O Hf Hf Hf O O O O Hf O Hf Hf O O Hf Hf O O Hf O Hf Hf O Hf O Hf O Hf O O O O O Hf O O Hf O O O Hf O O O O O O O O O O O Hf O Hf Mo O Mo O O O Mo O O O O O O O Mo O", "tags": "1101100101110010011011110110010001000101000001111001001000110110100010101112221221122122211212112222111212211222211211112211221211212112212211121111111111111111", "positions_angstrom": [[4.231, 9.863, 11.669], [3.414, 6.805, 9.917], [6.627, 9.704, 5.609], [9.594, 0.886, 11.187], [7.698, 6.494, 12.349], [6.718, 4.893, 7.803], [4.509, 2.993, 8.516], [5.881, 2.944, 9.382], [7.6, 8.615, 7.901], [2.794, 8.728, 17.924], [4.504, 5.66, 11.995], [7.11, 9.483, 10.499], [5.556, 5.339, 5.466], [1.045, 4.351, 6.126], [4.282, 9.831, 10.058], [8.348, 3.036, 8.466], [1.243, 9.675, 5.74], [7.571, 4.756, 10.342], [0.809, 6.173, 11.167], [0.204, 8.68, 6.516], [4.065, 8.299, 12.098], [7.084, 10.136, 11.995], [3.021, 0.258, 12.261], [0.61, 7.584, 10.359], [4.457, 6.346, 7.585], [8.155, 0.862, 11.906], [3.544, 6.882, 11.518], [7.862, 9.688, 6.686], [9.864, 2.401, 6.429], [0.999, 4.732, 10.402], [4.021, 10.445, 8.625], [7.293, 3.114, 6.018], [2.915, 6.08, 5.492], [0.798, 3.143, 10.077], [3.371, 5.82, 8.648], [4.822, 3.277, 6.936], [7.117, 3.914, 9.046], [9.66, 10.065, 10.183], [1.555, 5.878, 6.382], [7.533, 6.312, 10.744], [3.652, 4.265, 9.065], [3.831, 10.454, 5.505], [1.917, 5.953, 7.963], [3.85, 1.557, 8.715], [6.113, 4.17, 6.464], [1.751, 0.692, 11.389], [6.27, 7.112, 10.018], [10.078, 5.745, 12.091], [5.546, 0.108, 12.203], [1.891, 1.73, 6.358], [5.171, 9.845, 7.644], [1.943, 2.202, 10.786], [8.015, 0.734, 7.174], [0.844, 2.901, 6.863], [9.085, 6.295, 13.21], [9.223, 9.119, 6.008], [2.683, 10.059, 7.79], [0.941, 3.118, 8.476], [0.408, 9.079, 9.727], [7.359, 8.27, 9.467], [2.395, 0.167, 6.303], [2.093, 6.488, 12.115], [7.331, 9.239, 13.32], [8.362, 2.306, 6.995], [1.642, 10.03, 10.232], [4.749, 7.971, 5.586], [0.517, 7.113, 6.125], [4.431, 6.442, 5.971], [8.602, 7.288, 9.949], [0.293, 8.938, 8.123], [9.915, 2.354, 10.521], [5.069, 9.499, 6.045], [7.639, 7.756, 19.109], [7.0, 2.412, 19.277], [8.686, 10.352, 17.89], [3.699, 9.21, 21.44], [4.816, 7.462, 21.729], [6.181, 0.459, 23.201], [7.481, 0.306, 19.484], [3.697, 5.716, 21.441], [4.814, 0.461, 21.726], [7.61, 4.228, 19.35], [4.054, 1.35, 15.076], [7.48, 9.205, 22.83], [3.699, 2.213, 21.439], [0.306, 7.599, 19.603], [8.949, 5.708, 21.441], [6.225, 2.205, 21.243], [8.624, 0.455, 23.252], [9.783, 7.537, 13.953], [6.937, 9.206, 15.271], [2.231, 9.209, 22.834], [2.437, 4.437, 16.331], [3.375, 3.963, 23.253], [8.45, 4.105, 16.572], [4.966, 3.536, 19.606], [8.624, 3.954, 23.251], [4.813, 3.964, 21.727], [8.628, 7.457, 23.258], [7.476, 2.204, 22.827], [1.176, 9.369, 19.12], [9.742, 2.467, 14.604], [8.775, 5.145, 14.348], [2.228, 2.211, 22.829], [9.911, 7.985, 15.875], [0.932, 3.962, 23.203], [8.95, 9.205, 21.44], [0.445, 5.768, 18.832], [3.303, 6.398, 16.163], [10.068, 7.457, 21.732], [10.064, 3.956, 21.728], [0.979, 9.2, 21.25], [7.479, 5.706, 22.83], [10.231, 0.31, 19.562], [6.119, 9.205, 19.174], [3.38, 7.464, 23.26], [0.271, 2.219, 18.777], [5.094, 7.468, 19.612], [6.646, 0.85, 15.258], [4.755, 0.375, 19.584], [6.227, 9.203, 21.246], [6.187, 7.457, 23.203], [3.908, 2.063, 18.786], [0.663, 3.214, 16.973], [6.182, 3.96, 23.201], [2.228, 5.712, 22.833], [2.037, 1.203, 18.759], [0.975, 2.205, 21.245], [5.844, 5.962, 14.308], [7.121, 5.476, 15.781], [6.226, 5.707, 21.245], [10.46, 9.266, 17.58], [0.976, 5.705, 21.247], [10.337, 3.968, 19.588], [5.636, 3.314, 12.785], [3.374, 0.463, 23.251], [8.948, 2.204, 21.437], [5.911, 3.661, 15.302], [0.937, 7.456, 23.208], [0.933, 0.461, 23.202], [1.602, 8.467, 15.43], [6.644, 6.066, 19.197], [4.642, 8.827, 15.575], [10.064, 0.456, 21.728], [3.132, 8.14, 16.231], [0.88, 4.819, 15.029], [9.925, 3.838, 15.544], [3.423, 4.237, 14.42], [8.803, 9.748, 15.852], [7.807, 7.401, 15.767], [5.424, 1.996, 15.806], [6.07, 5.761, 17.375], [3.605, 2.982, 17.018], [6.743, 9.633, 17.325], [5.771, 1.858, 17.691], [10.187, 6.414, 17.104], [2.137, 5.229, 18.159], [0.352, 0.656, 12.213], [4.884, 4.647, 13.49], [8.909, 1.829, 17.976]]}, "run_times": ["melt and quench of 2 cells with the learned potential PET-MAD, 64 runs (160 atoms): 2,015 to 5,347 s each on 4 vCPUs (AMD EPYC, Intel Xeon).", "r²SCAN relaxation, 128 runs (160 atoms): 120 to 696 s each on 16 vCPUs (AMD EPYC, Intel Xeon).", "HSE06 single point, 4 runs (160 atoms): 704 to 788 s each on 16 vCPUs (AMD EPYC, Intel Xeon)."]}